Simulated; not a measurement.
{"property": "hyperfine couplings of a paramagnetic defect, as ESR and ENDOR would see them", "host": "rock-salt MgO", "formula": "MgO", "defect": "N on a site of O next to N on a site of O", "symbol": "N_O–N_O", "charge": 3, "spin_S": "1/2", "method": "Every coupling is calculated by DFT, and not measured, in the plane-wave PAW program VASP 6.6.1 (a patched build), with the tensors as in Szász, Hornos, Marsman and Gali (Phys. Rev. B 88, 075202). Each is under its method's name: the screened hybrid HSE06; DD-PBE0, an unscreened hybrid with a share of 1/ε∞ = 0.333 of exact exchange (with ε∞ from r²SCAN in our DFT code); the meta-GGA r²SCAN; or the GGA PBEsol. With less exact exchange a trapped carrier tends to spread further. The cell has 160 sites, on r²SCAN's lattice from our DFT code, with the Γ point alone, a cutoff of 405 eV and the PAW files Mg_pv, N and O. The starting structure and the spin came from an earlier search over sites, shapes and spins, in r²SCAN and HSE06 in our DFT code. HSE06 relaxed it at that spin, aiming at forces under 0.05 eV/Å. Each method was then made self-consistent at that one structure and spin, from HSE06's orbitals. The contact term includes VASP's perturbative term for the core's polarisation at N and O, which VASP finds with a GGA's potential in every method. It leaves out the frozen core's polarisation at Mg. The calculation is scalar-relativistic, with no spin–orbit coupling, and so has no g shift and no orbital term. It has no vibrations either. Nuclear spins, moments and abundances are from EasySpin's table, after Stone (IAEA INDC(NDS)-0658 and 0650).", "lab_check": "For nuclei other than transition-metal guests' own, the method passed its check against 73 measured couplings of 45 centres: HSE06's median error in a coupling's size was 7%, with 65 within 30%. DD-PBE0's was 7%, r²SCAN's 10% and PBEsol's 19%. HSE06's median error in 16 measured quadrupole couplings' sizes was 8%, and 58 of 71 centres had the point group of their source's model. Signs weren't checked, and many of the measured values were read from abstracts or from others' tables. Another 8 measured centres have no finished calculation.", "known_error": "In tests in HSE06 on a few centres, the largest coupling of the atom with the most spin changed by up to 7% in a cell twice as large (5 centres, in SiC, AlN, Si₃N₄ and HfO₂), by up to 3% with a higher cutoff and finer grids (9 centres), and by under 1% when relaxed further (10). In the first two of those tests, weaker couplings changed by up to 11% and 6%. All of those were at the Γ point. For five more centres in smaller cells of InGaZnO₄, In₂O₃ and ZnO, three of them at a mean-value point, the higher cutoff and finer grids changed none by over 4%. In narrower gaps the spin reaches further, and the errors are larger: for Se⁺ in Si, in PBEsol, 512 sites on a mesh changed the nearest Si's coupling by about 20%, and a weaker one by over a factor of two. Each PAW file was tested on a few small radicals or free ions, against all-electron X2C in PySCF in the same functional, with the coupling's operator by our own code. Each isotope below has VASP's error in a for the worst test with s-like spin, and for the worst with pure p or d spin, whose a comes from polarisation alone, where there was such a test. Those errors are percentages of the all-electron HSE06 value, and a positive one lies on the side away from zero. With p or d spin, much of r²SCAN's and PBEsol's difference from HSE06 in a is this error in the core's treatment, so b and the atoms' spins compare the functionals more fairly. The field gradients weren't tested in that way. Quadrupole couplings of B, Zn, Ga, Ge and In may be somewhat off. Searching 61 defects again, with three times the random moves, found a lower state at 7 of their 183 stable charges (4%).", "definitions": "Couplings are for H = S·A·I, with the state's whole spin S, and include the sign of the isotope's magnetic moment. The isotropic part a is the contact term. The axial part b is half of the dipolar principal value of largest size, so an axial tensor has a + 2b along its axis and a − b across it. At g = 2, 28.0 MHz splits a line by 1 mT. Vzz is the electric field gradient's principal value of largest size, and η is |Vxx − Vyy|/|Vzz|. In the methods other than HSE06, b and Vzz are from the principal values whose axes lie nearest to HSE06's. An atom's spin is the net spin, in electrons, of all the space that is nearer to it than to any other atom, so a vacancy's is shared among its neighbours. The parts by angular momentum are those within its PAW sphere, which misses much of a diffuse orbital and can take in some of a neighbour's. Places are in Å from the defect's middle. They and the axes are in the Cartesian frame of the primitive cell below. A small v is a vacancy.", "structure_in_HSE06": {"in_words": "One N lies on a 6-fold site of O, with 1 N at 1.19 Å and 6 Mg at 2.17 to 2.54 Å. One N lies between the sites, with 1 N at 1.19 Å and 4 Mg at 1.98 to 2.51 Å. A 6-fold site of O is empty, 3.13 Å from the N and 1.94 Å from the N. Those two atoms are 1.19 Å apart.", "atoms_as_element_x_y_z_spin": ["N -1.02 -1.02 0.00 0.45", "N -0.18 -0.18 0.00 0.39", "Mg -1.20 1.52 0.00 0.02", "Mg 1.51 -1.21 0.00 0.02", "Mg -3.18 -0.93 0.00 0.02", "Mg -0.93 -3.18 0.00 0.02", "Mg 1.18 1.18 2.28 0.00", "Mg 1.18 1.18 -2.28 0.00", "Mg -0.92 -0.92 -2.28 0.00", "Mg -0.92 -0.92 2.28 0.00", "Mg 3.51 1.20 0.00 0.00", "Mg 1.20 3.52 0.00 0.00", "O -0.89 1.20 -2.06 0.01", "O -0.89 1.20 2.06 0.01", "O 1.20 -0.89 2.06 0.01", "O 1.20 -0.89 -2.06 0.01", "O -3.02 -3.02 -0.01 0.00", "O -2.98 -0.90 2.08 0.01", "O -2.98 -0.90 -2.08 0.01", "O -0.90 -2.99 -2.09 0.01", "O -0.90 -2.99 2.08 0.01", "O 3.23 1.18 2.03 0.00", "O 3.23 1.18 -2.03 0.00", "O 1.18 3.24 -2.04 0.00", "O 1.18 3.24 2.04 0.00", "O 3.25 3.25 0.00 0.00"]}, "spin_on_all_atoms_by_element": {"HSE06": {"Mg": 0.09, "N": 0.84, "O": 0.07}, "DD-PBE0": {"Mg": 0.09, "N": 0.85, "O": 0.06}, "r²SCAN": {"Mg": 0.1, "N": 0.83, "O": 0.07}, "PBEsol": {"Mg": 0.11, "N": 0.8, "O": 0.09}}, "isotopes": {"¹⁴N": {"I": "1", "γ/2π_MHz/T": 3.078, "Q_barn": 0.02044, "natural_abundance_percent": 99.632, "tests_on_radicals": {"with s-like spin": {"all_electron_a_in_HSE06_MHz": 127, "VASP's_error_percent": {"HSE06": 2, "r²SCAN": 13, "PBEsol": 5}}, "with pure p spin": {"all_electron_a_in_HSE06_MHz": 26.2, "VASP's_error_percent": {"HSE06": 6, "r²SCAN": 67, "PBEsol": 22}}, "VASP's_error_in_b_in_HSE06_percent": 3}}, "²⁵Mg": {"I": "5/2", "γ/2π_MHz/T": -2.608, "Q_barn": 0.199, "natural_abundance_percent": 10.0, "tests_on_radicals": {"with s-like spin": {"all_electron_a_in_HSE06_MHz": -177, "VASP's_error_percent": {"HSE06": 0, "r²SCAN": -6, "PBEsol": 0}}, "VASP's_error_in_b_in_HSE06_percent": 1}}, "¹⁷O": {"I": "5/2", "γ/2π_MHz/T": -5.774, "Q_barn": -0.0256, "natural_abundance_percent": 0.038, "tests_on_radicals": {"with s-like spin": {"all_electron_a_in_HSE06_MHz": -275, "VASP's_error_percent": {"HSE06": 3, "r²SCAN": 15, "PBEsol": 6}}, "with pure p spin": {"all_electron_a_in_HSE06_MHz": -58.8, "VASP's_error_percent": {"HSE06": 5, "r²SCAN": 69, "PBEsol": 19}}, "VASP's_error_in_b_in_HSE06_percent": 2}}}, "about_the_shells": "No symmetry was imposed on the runs. The approximate point group has those of the crystal's operations that keep the nearby atoms within 0.07 Å (0.2 Å in a flexible network, if its bonds match), and the main spins and their couplings within 15%, in HSE06 or on a mesh if one was run. Spins and tensors are averaged over it, since the supercell and its k-point often have less symmetry than the defect. Where they split like nuclei by more than that, the group found is too low. A shell is the nuclei of one element that lie about as far from the defect's middle and whose principal values match within about 5% of the largest, by symmetry or by chance. Its values are their mean, and its place, neighbours and axis are those of one of them. Only the defect's own atoms, those with the most spin and the most strongly coupled are given, and none that lies nearly as close to the defect's image in the next cell. The values are for one frozen structure, whose spin can be gathered on fewer atoms than ESR finds. A real centre that hops or tunnels between like distortions shows their average, and one on another of the host's sites may differ.", "approximate_point_group": "C2v", "shells": [{"nucleus": "¹⁴N", "count": 1, "role": "the defect's own and the one with the most spin in HSE06", "place_Å": "-1.02 -1.02 0.00", "neighbours": "1 N at 1.19 Å and 6 Mg at 2.17 to 2.54 Å", "spin_on_each_atom": {"HSE06": 0.454, "DD-PBE0": 0.462, "r²SCAN": 0.449, "PBEsol": 0.423}, "spin_in_its_sphere_in_HSE06": {"s": 0.008, "p": 0.307}, "isotropic_a_MHz": {"HSE06": 8.5, "DD-PBE0": 10.7, "r²SCAN": 17.4, "PBEsol": 2.38}, "core's_part_of_a_in_HSE06_MHz": -26.0, "axial_b_MHz": {"HSE06": 26.5, "DD-PBE0": 27.1, "r²SCAN": 26.1, "PBEsol": 23.6}, "principal_values_in_HSE06_MHz": [61.5, -18.2, -17.8], "axis_of_b_in_HSE06": "0.71 -0.71 0.00", "quadrupole_coupling_eQVzz/h_MHz": {"HSE06": 3.73, "DD-PBE0": 3.84, "r²SCAN": 3.44, "PBEsol": 3.28}, "η_in_HSE06": 0.21}, {"nucleus": "¹⁴N", "count": 1, "role": "the defect's own", "place_Å": "-0.18 -0.18 0.00", "from_the_nearest_atom_with_the_most_spin_Å": 1.19, "neighbours": "1 N at 1.19 Å and 4 Mg at 1.98 to 2.51 Å", "spin_on_each_atom": {"HSE06": 0.386, "DD-PBE0": 0.387, "r²SCAN": 0.386, "PBEsol": 0.379}, "spin_in_its_sphere_in_HSE06": {"s": 0.007, "p": 0.278}, "isotropic_a_MHz": {"HSE06": 7.21, "DD-PBE0": 9.1, "r²SCAN": 15.1, "PBEsol": 1.81}, "core's_part_of_a_in_HSE06_MHz": -24.1, "axial_b_MHz": {"HSE06": 25.3, "DD-PBE0": 25.7, "r²SCAN": 25.5, "PBEsol": 23.4}, "principal_values_in_HSE06_MHz": [57.8, -18.7, -17.4], "axis_of_b_in_HSE06": "0.71 -0.71 0.00", "quadrupole_coupling_eQVzz/h_MHz": {"HSE06": 6.3, "DD-PBE0": 6.51, "r²SCAN": 5.97, "PBEsol": 5.52}, "η_in_HSE06": 0.31}, {"nucleus": "²⁵Mg", "count": 2, "place_Å": "-1.20 1.52 0.00", "from_the_nearest_atom_with_the_most_spin_Å": 2.54, "neighbours": "4 O at 1.89 to 2.11 Å and 2 N at 1.98 to 2.54 Å", "spin_on_each_atom": {"HSE06": 0.025, "DD-PBE0": 0.024, "r²SCAN": 0.025, "PBEsol": 0.027}, "spin_in_its_sphere_in_HSE06": {"s": 0.005, "p": 0.007, "d": 0.005}, "isotropic_a_MHz": {"HSE06": -12.7, "DD-PBE0": -12.3, "r²SCAN": -12.8, "PBEsol": -14.6}, "axial_b_MHz": {"HSE06": -1.61, "DD-PBE0": -1.6, "r²SCAN": -1.62, "PBEsol": -1.59}, "principal_values_in_HSE06_MHz": [-15.9, -11.1, -11.0], "axis_of_b_in_HSE06": "-0.61 0.80 0.00", "quadrupole_coupling_eQVzz/h_MHz": {"HSE06": -5.96, "DD-PBE0": -6.0, "r²SCAN": -6.03, "PBEsol": -5.4}, "η_in_HSE06": 0.56}, {"nucleus": "²⁵Mg", "count": 2, "place_Å": "-3.18 -0.93 0.00", "from_the_nearest_atom_with_the_most_spin_Å": 2.17, "neighbours": "5 O at 1.97 to 2.13 Å and 1 N at 2.17 Å", "spin_on_each_atom": {"HSE06": 0.021, "DD-PBE0": 0.021, "r²SCAN": 0.022, "PBEsol": 0.023}, "spin_in_its_sphere_in_HSE06": {"s": 0.003, "p": 0.004, "d": 0.003}, "isotropic_a_MHz": {"HSE06": -5.7, "DD-PBE0": -5.47, "r²SCAN": -5.9, "PBEsol": -6.96}, "axial_b_MHz": {"HSE06": -1.07, "DD-PBE0": -1.07, "r²SCAN": -1.11, "PBEsol": -1.05}, "principal_values_in_HSE06_MHz": [-7.84, -4.63, -4.62], "axis_of_b_in_HSE06": "1.00 0.08 0.00", "quadrupole_coupling_eQVzz/h_MHz": {"HSE06": 1.49, "DD-PBE0": 1.45, "r²SCAN": 1.63, "PBEsol": 1.55}, "η_in_HSE06": 0.16}, {"nucleus": "¹⁷O", "count": 4, "place_Å": "-0.89 1.20 -2.06", "from_the_nearest_atom_with_the_most_spin_Å": 3.03, "neighbours": "6 Mg at 2.08 to 2.20 Å", "spin_on_each_atom": {"HSE06": 0.007, "DD-PBE0": 0.006, "r²SCAN": 0.007, "PBEsol": 0.01}, "spin_in_its_sphere_in_HSE06": {"p": 0.006}, "isotropic_a_MHz": {"HSE06": -3.65, "DD-PBE0": -3.44, "r²SCAN": -4.22, "PBEsol": -4.29}, "core's_part_of_a_in_HSE06_MHz": 0.96, "axial_b_MHz": {"HSE06": -1.57, "DD-PBE0": -1.48, "r²SCAN": -1.67, "PBEsol": -1.87}, "principal_values_in_HSE06_MHz": [-6.8, -2.15, -2.01], "axis_of_b_in_HSE06": "0.35 -0.20 0.92", "quadrupole_coupling_eQVzz/h_MHz": {"HSE06": 0.67, "DD-PBE0": 0.68, "r²SCAN": 0.68, "PBEsol": 0.63}, "η_in_HSE06": 0.73}, {"nucleus": "¹⁷O", "count": 4, "place_Å": "-2.98 -0.90 2.08", "from_the_nearest_atom_with_the_most_spin_Å": 2.87, "neighbours": "6 Mg at 2.07 to 2.15 Å", "spin_on_each_atom": {"HSE06": 0.007, "DD-PBE0": 0.006, "r²SCAN": 0.007, "PBEsol": 0.008}, "spin_in_its_sphere_in_HSE06": {"p": 0.005}, "isotropic_a_MHz": {"HSE06": -3.0, "DD-PBE0": -2.98, "r²SCAN": -3.51, "PBEsol": -3.13}, "core's_part_of_a_in_HSE06_MHz": 0.87, "axial_b_MHz": {"HSE06": -1.36, "DD-PBE0": -1.31, "r²SCAN": -1.46, "PBEsol": -1.52}, "principal_values_in_HSE06_MHz": [-5.72, -1.66, -1.63], "axis_of_b_in_HSE06": "-0.58 -0.07 0.81", "quadrupole_coupling_eQVzz/h_MHz": {"HSE06": 0.47, "DD-PBE0": 0.46, "r²SCAN": 0.5, "PBEsol": 0.5}, "η_in_HSE06": 0.46}, {"nucleus": "¹⁷O", "count": 2, "place_Å": "-3.08 1.20 0.00", "from_the_nearest_atom_with_the_most_spin_Å": 3.03, "neighbours": "6 Mg at 1.91 to 2.18 Å", "spin_on_each_atom": {"HSE06": 0.005, "DD-PBE0": 0.005, "r²SCAN": 0.005, "PBEsol": 0.007}, "spin_in_its_sphere_in_HSE06": {"p": 0.004}, "isotropic_a_MHz": {"HSE06": -1.47, "DD-PBE0": -1.41, "r²SCAN": -1.89, "PBEsol": -1.67}, "core's_part_of_a_in_HSE06_MHz": 0.67, "axial_b_MHz": {"HSE06": -1.1, "DD-PBE0": -1.05, "r²SCAN": -1.18, "PBEsol": -1.25}, "principal_values_in_HSE06_MHz": [-3.66, -0.45, -0.3], "axis_of_b_in_HSE06": "-0.49 0.87 0.00", "quadrupole_coupling_eQVzz/h_MHz": {"HSE06": -0.63, "DD-PBE0": -0.63, "r²SCAN": -0.64, "PBEsol": -0.61}, "η_in_HSE06": 0.55}, {"nucleus": "¹⁷O", "count": 1, "place_Å": "-3.02 -3.02 -0.01", "from_the_nearest_atom_with_the_most_spin_Å": 2.83, "neighbours": "6 Mg at 2.09 to 2.12 Å", "spin_on_each_atom": {"HSE06": -0.001, "DD-PBE0": -0.001, "r²SCAN": -0.001, "PBEsol": -0.001}, "spin_in_its_sphere_in_HSE06": {"p": -0.001}, "isotropic_a_MHz": {"HSE06": 0.71, "DD-PBE0": 0.79, "r²SCAN": 1.11, "PBEsol": 0.58}, "core's_part_of_a_in_HSE06_MHz": -0.09, "axial_b_MHz": {"HSE06": 0.11, "DD-PBE0": 0.1, "r²SCAN": 0.07, "PBEsol": 0.11}, "principal_values_in_HSE06_MHz": [0.93, 0.7, 0.5], "quadrupole_coupling_eQVzz/h_MHz": {"HSE06": -0.42, "DD-PBE0": -0.41, "r²SCAN": -0.43, "PBEsol": -0.42}, "η_in_HSE06": 0.14}], "agreement_between_methods": {"about": "Each is against HSE06. The overlap is 1 − Σ|s − s′|/Σ(|s| + |s′|) over all atoms, and is 1 where their spins are the same. The counts and the mean are over the shells above that have a principal value of 5 MHz or more in HSE06, and the mean is of the changes' sizes, in the principal value whose axis lies nearest to that of HSE06's largest.", "DD-PBE0": {"overlap_of_the_atoms'_spins": 0.99, "shells_with_the_same_sign_of_a": "6 of 6", "same_strongest_shell": true, "mean_change_in_the_largest_principal_value_percent": 4}, "r²SCAN": {"overlap_of_the_atoms'_spins": 0.99, "shells_with_the_same_sign_of_a": "6 of 6", "same_strongest_shell": true, "mean_change_in_the_largest_principal_value_percent": 9}, "PBEsol": {"overlap_of_the_atoms'_spins": 0.96, "shells_with_the_same_sign_of_a": "6 of 6", "same_strongest_shell": true, "mean_change_in_the_largest_principal_value_percent": 15}}, "host_crystal": {"space_group": "Fm-3m", "primitive_cell_Å": ["2.1019 -2.1019 0.0000", "-2.1019 0.0000 -2.1019", "2.1019 2.1019 0.0000"], "supercell_matrix": [[1, 4, 5], [-1, -2, 3], [3, -2, -1]], "nearest_image_Å": 12.6}, "run_times": ["a rough start in PBEsol or PBEsol+U, an HSE06 relaxation, and the couplings in HSE06 and then in the three other methods, in VASP (160 atoms): 6,160 s on 16 vCPUs (Intel Xeon)."]}